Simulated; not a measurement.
{"formula": "Ni7ZnSb2As2", "space_group": "I4/mmm", "property": "relaxed structure and formation energy", "method": {"name": "r²SCAN", "program": "dft", "known_error": "On compounds other than oxides and halides in our tests, it missed measured formation enthalpies by 0.06 eV per atom and volumes by 1.6% on average. Its competing phases and elements may have used any of our builds. Put on one zero, their energies agreed within 0.13 meV per atom in nine of ten, but about one magnetic run in fifty ended in another state."}, "notes": ["A learned potential took the relaxation's first steps, and DFT finished it. No distortion of lower symmetry was looked for, except any that an order of spins or orbitals brings, so the crystal may be unstable against one.", "The values with spin–orbit coupling rest on a further run, with no atom moved. All the others leave it out.", "The hull is built from a list of measured and predicted phases of these elements, in the same method. Most of those were relaxed by a learned potential and then loosely by DFT, which in a few left the potential's cell as it was.", "In our tests the cohesive energies of 22 transition metals missed by 0.4 eV per atom on average, and a compound carries its elements' errors in proportion.", "The states at the Fermi level are averaged over about 0.1 eV.", "A label such as Ni1 counts that element's sites, in the structure's order.", "Our list of phases has no other structure of this formula, so none was compared."], "values": {"formation_energy_eV_per_atom": -0.162, "energy_above_hull_meV_per_atom": 90, "cohesive_energy_eV_per_atom": 3.9, "band_gap_eV": 0.0, "states_at_fermi_level_per_eV_per_atom": 0.61, "unenhanced_sommerfeld_coefficient_mJ_per_K2_per_mol_of_atoms": 1.43, "density_g_per_cm3": 7.95, "volume_Å3_per_atom": 15.13, "magnetic_order": "none", "formation_energy_with_spin_orbit_eV_per_atom": -0.161, "band_gap_with_spin_orbit_eV": 0.0, "states_at_fermi_level_with_spin_orbit_per_eV_per_atom": 0.61, "dimensions_of_bonding": 3, "is_polar": false, "nearest_neighbours_Å": {"Ni–As": 2.3, "Ni–Ni": 2.51, "Ni–Zn": 2.51, "Ni–Sb": 2.58}, "neighbours": {"Ni1": "8 Ni at 2.51 Å and 4 Zn at 2.54 Å [cuboctahedron]", "Ni2": "1 As at 2.32 Å and 5 Sb (4 at 2.58 and 1 at 2.61 Å)", "Ni3": "2 As at 2.30 Å, 6 Ni (2 at 2.51 and 4 at 2.54 Å) and 2 Zn at 2.51 Å", "Zn": "12 Ni (8 at 2.51 and 4 at 2.54 Å) [cuboctahedron]", "Sb": "5 Ni (4 at 2.58 and 1 at 2.61 Å) [square pyramid]", "As": "5 Ni (4 at 2.30 and 1 at 2.32 Å)"}, "shortest_distances_of_other_pairs_Å": {"Sb–Sb": 3.32, "Zn–Zn": 3.59}, "lowest_mixture_of_other_formulas": [{"formula": "Ni12As5", "space_group": "I4/m", "share_of_atoms": 0.345, "formation_energy_eV_per_atom": -0.224, "structure_is_by_analogy": true}, {"formula": "NiSb", "space_group": "P6_3/mmc", "share_of_atoms": 0.333, "formation_energy_eV_per_atom": -0.255, "structure_is_from": "the Materials Project"}, {"formula": "NiZn", "space_group": "P4/mmm", "share_of_atoms": 0.167, "formation_energy_eV_per_atom": -0.254, "structure_is_from": "the Materials Project"}, {"formula": "Ni11As8", "space_group": "P4_12_12", "share_of_atoms": 0.154, "formation_energy_eV_per_atom": -0.309, "structure_is_from": "the Materials Project"}], "energy_above_that_mixture_meV_per_atom": 90}, "structure": {"cell": {"a": 3.591, "c": 28.158}, "sites": [["Ni", "2a", 0, 0, 0], ["Ni", "4e", 0, 0, 0.1955], ["Ni", "8g", 0, 0.5, 0.0621], ["Zn", "2b", 0, 0, 0.5], ["Sb", "4e", 0, 0, 0.2881], ["As", "4e", 0, 0, 0.113]], "relaxed_in": "r²SCAN", "before_relaxation": {"source": "a calculated one from the Alexandria database", "space_group": "I4/mmm", "cell": {"a": 3.626, "c": 28.472}, "sites": [["Ni", "2a", 0, 0, 0], ["Ni", "4e", 0, 0, 0.1957], ["Ni", "8g", 0, 0.5, 0.0627], ["Zn", "2b", 0, 0, 0.5], ["Sb", "4e", 0, 0, 0.2881], ["As", "4e", 0, 0, 0.1138]]}}, "notes_on_the_results": {"notes": ["The formation energy is relative to ferromagnetic fcc Ni, hcp Zn, rhombohedral Sb and black As (not its usual form).", "No lower state came from starting with parallel or opposed spins."]}, "run_times": {"relaxation_and_ground_state": ["The learned potential PET-OMat, first guess at the structure, which DFT may not use (12 atoms): 10 s on 4 vCPUs (AMD EPYC).", "r²SCAN single point, 9 runs (12 atoms): from 16 s (200 k-points, light settings) to 63 s (200 k-points, spin-polarised, light settings) on 4 vCPUs (Intel Xeon), summing to 5.6 min.", "r²SCAN single point, 2 runs (24 atoms, 100 k-points, spin-polarised, light settings): 28 to 30 s each on 16 vCPUs (Intel Xeon).", "r²SCAN relaxation (12 atoms, 256 k-points, 5 steps): 15 s on 16 vCPUs (Intel Xeon).", "r²SCAN single point with band energies (12 atoms, 256 k-points, bands at 151 k-points): 18 s on 16 vCPUs (Intel Xeon).", "r²SCAN single point with density of states (12 atoms, 121 k-points, 968-point k-mesh for the density of states): 56 s on 4 vCPUs (Intel Xeon).", "r²SCAN+SOC single point with density of states (12 atoms, 121 k-points, 968-point k-mesh for the density of states): 30 s on 16 vCPUs (Intel Xeon).", "Together these used 59 vCPU-minutes."]}}